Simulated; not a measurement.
{"formula": "LiSc2I6", "space_group": "P-1", "property": "refractive index and optical absorption", "method": {"name": "r²SCAN+rVV10 by independent particles, moved to HSE06's gap, without excitons, local fields, phonons or spin–orbit coupling", "program": "dft", "known_error": "We have no test on magnets, and in our tests on 54 other crystals with direct gaps over 1.2 eV, it missed the refractive index measured below the gap by 3% on average."}, "notes": ["The onsets share the error of HSE06's gap. We have no test on such magnets, and in our tests on 44 magnetic insulators of 3d metals HSE06 missed the measured gap by 0.7 eV on average.", "The remaining notes are on the crystal's structure and ground state.", "Without a U, the gap in r²SCAN+rVV10 of a compound with moments on an open d shell can be several times too narrow.", "r²SCAN+rVV10 can choose the wrong magnetic order, or give one to a crystal that really has none."], "caution": "Some of these results are doubtful; see the notes after them.", "structure": {"cell": {"a": 7.373, "b": 8.151, "c": 11.091, "alpha": 79.44, "beta": 77.43, "gamma": 73.9}, "sites": [["Li", "2i", 0.0053, 0.2516, 0.4918], ["Sc", "2i", 0.0013, 0.0614, 0.1806], ["Sc", "2i", 0.0024, 0.5976, 0.1759], ["I", "2i", 0.2313, 0.5909, 0.9169], ["I", "2i", 0.2402, 0.4151, 0.59], ["I", "2i", 0.2424, 0.9196, 0.5874], ["I", "2i", 0.2466, 0.0801, 0.9227], ["I", "2i", 0.2479, 0.2528, 0.2415], ["I", "2i", 0.2675, 0.7443, 0.2491]], "relaxed_in": "r²SCAN+rVV10", "starting_structure": "a calculated one from the Alexandria database"}, "values": {"refractive_index_at_long_wavelengths": 2.34, "electronic_permittivity": 5.54, "refractive_index_at_589_nm": 1.52, "refractive_index_at_589_nm_by_polarisation": {"along b": 0.14, "at 26° from a": 2.15, "at 33° from c": 2.26}, "birefringence_at_long_wavelengths": 0.571, "birefringence_at_589_nm": 2.123, "abbe_number": null, "onset_of_direct_absorption_at_1_per_μm_eV": 1.38, "onset_above_band_gap_eV": 0.3, "onset_of_direct_absorption_at_10_per_μm_eV": 1.57, "direct_absorption_at_589_nm_per_μm": 5.0, "efficiency_of_an_ideal_solar_cell_0.5_μm_thick_by_direct_absorption_percent": 20.3}, "ground_state": {"method": "r²SCAN+rVV10", "program": "dft", "energy_above_hull_meV_per_atom": 17, "magnetic_order": "antiferromagnetic"}, "notes_on_the_results": {"notes": ["Every transition is moved up by 0.65 eV, which makes the least direct gap 1.12 eV, as in HSE06. The band gap in HSE06 is 1.08 eV, and without phonons nothing is absorbed between the two.", "The transition across r²SCAN+rVV10's least direct gap is forbidden or nearly so: its Kane energy 2|p|²/m is under 0.01 eV. No transition at that point up to 3.0 eV higher has a mean Kane energy of 1 eV.", "Some polarisation reaches 1 per μm at 1.31 eV, and at 1.77 eV all of them do, a spread of 0.47 eV. The first polarisation lies at 6° from b and the last at 31° from a, 89° apart.", "Up to 8 eV, the mean ε₂, smoothed by 0.1 eV, has peaks of 7.2 at 1.6 eV, 0.21 at 3.0 eV, 4.5 at 4.5 eV and 4.6 at 5.6 eV.", "Light of 589 nm lies above the direct gap, so the index there is the real part of a complex one, which we haven't tested and which can change fast with the wavelength. The mean index rises by 0.2131 from 656 to 486 nm, for an Abbe number of 2.4, which doesn't count, since the crystal absorbs at or near those wavelengths.", "The mean indices, the absorption, its onsets and the efficiency are from n and k averaged over the three principal polarisations, whose permittivities are the eigenvalues of the complex tensor. The electronic permittivity is the mean of those eigenvalues in the static limit, and so needn't be the mean index squared. At 589 nm the three polarisations have indices of 0.14, 2.15 and 2.26, and coefficients 4πk/λ of 14, 0.37 and 0.21 per μm. The onsets that are given for single polarisations are for linear ones, which needn't be these. Where the polarisations differ much, a real film or powder can be far from their mean, depending on its grains' size and orientation. For the first polarisation, ε₁ is negative, and a flat face would reflect 68% of the light, so the coefficient says how fast light dies away inside the crystal, and not how much of a beam is absorbed. Strong transitions at lower photon energies push at least one polarisation's ε₁ near or below zero there. Local fields and those transitions' lifetimes would move and weaken that resonance, so the values at this wavelength are only rough.", "Sunlight (AM1.5G) offers 44.5 mA/cm² above the band gap of 1.08 eV, of which a film 500 nm thick on a mirror, with no reflection at its front, absorbs 28.3. With only the radiative loss of a perfect absorber with that gap, a film's efficiency would be 20.3%. That is as uncertain as the absorption near the edge.", "The shift exceeds the gap that it corrects, so the strength of the absorption near the edge is uncertain. Where that absorption is strong, the index is uncertain too, even at long wavelengths. In a magnet one shift for all transitions is crude, and those within an ion's own shell, which colour many such crystals, are missing. Local fields would lower the index and the absorption most for light polarised perpendicular to its layers. In our tests on four layered semiconductors, that index less the one within the layers was 0.2 to 0.6 too high, so a large birefringence may be half the real one, and a small one many times too small or of the wrong sign. If p, d or f levels of I form a band edge, spin–orbit coupling mixes them, which can brighten a weak or forbidden transition, though not one that parity forbids, and can shrink the spread between polarisations.", "The remaining notes are on the crystal's structure and ground state.", "The crystal's relaxation began in space group C2/m with 9 atoms in the primitive cell, and didn't keep that symmetry.", "The crystal lies 17 meV per atom above another structure of this formula, one built by analogy with a form of NaSc₂I₆, in space group P31c.", "The pattern of the opposed spins is in doubt, since the order that was lowest in rougher runs seems to lack a change of structure by which the ground state gained.", "The ground state's band edges weren't searched for again with spin–orbit coupling, so its gap with that may be too wide."]}, "run_times": {"this_property": ["HSE06 single point with band energies (36 atoms, 4 k-points, bands at 6 k-points, spin-polarised): 4.3 min on 32 vCPUs (Intel Xeon).", "r²SCAN+rVV10 single point with independent-particle optics (36 atoms, 72 k-points, 505 bands, k·p interpolation between the k-points, spin-polarised): 15 min on 16 vCPUs (Intel Xeon).", "r²SCAN+rVV10 single point with independent-particle optics (36 atoms, 72 k-points, 1 k-point for the optics, 88 empty bands, spin-polarised): 9.3 min on 16 vCPUs (Intel Xeon).", "Together these used 8.9 vCPU-hours."]}}